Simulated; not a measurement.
{"formula": "K2CoNpO6", "space_group": "I4/mmm", "property": "refractive index and optical absorption", "method": {"name": "r²SCAN+U by independent particles, moved to HSE06's gap, without excitons, local fields, phonons or spin–orbit coupling", "program": "dft", "known_error": "We have no test on magnets, and in our tests on 54 other crystals with direct gaps over 1.2 eV, it missed the refractive index measured below the gap by 3% on average."}, "notes": ["Spin–orbit coupling, which is left out, narrows the band gap by an estimated 0.08 eV, and may move the onsets by as much.", "The onsets share the error of HSE06's gap. In our tests on 44 magnetic insulators of 3d metals, HSE06 missed the measured gap, mostly an edge of absorption, by 0.7 eV on average, and was usually too wide.", "The remaining notes are on the crystal's structure and ground state.", "In our tests on oxides, the gap in r²SCAN with a U missed measured ones by 0.5 eV on average, and was about as often too wide as too narrow.", "r²SCAN+U can choose the wrong magnetic order, or give one to a crystal that really has none."], "caution": "Some of these results are doubtful; see the notes after them.", "values": {"refractive_index_at_long_wavelengths": 2.29, "electronic_permittivity": 5.23, "refractive_index_at_589_nm": 2.5, "refractive_index_at_589_nm_by_polarisation": {"across c": 2.71, "along c": 2.05}, "birefringence_at_long_wavelengths": 0.436, "birefringence_at_589_nm": 0.66, "abbe_number": null, "onset_of_direct_absorption_at_1_per_μm_eV": 2.86, "onset_above_band_gap_eV": 0.62, "onset_of_direct_absorption_at_10_per_μm_eV": 2.89, "direct_absorption_at_589_nm_per_μm": 0, "efficiency_of_an_ideal_solar_cell_0.5_μm_thick_by_direct_absorption_percent": 5.5}, "structure": {"cell": {"a": 5.545, "c": 9.338}, "sites": [["K", "4d", 0, 0.5, 0.25], ["Co", "2a", 0, 0, 0], ["Np", "2b", 0, 0, 0.5], ["O", "4e", 0, 0, 0.3007], ["O", "8h", 0.2337, 0.2337, 0]], "relaxed_in": "r²SCAN+U (U = 2.3 eV on Co)", "starting_structure": "a calculated one from the Alexandria database"}, "ground_state": {"method": "r²SCAN+U", "program": "dft", "energy_above_hull_meV_per_atom": 102, "magnetic_order": "antiferromagnetic"}, "notes_on_the_results": {"notes": ["Every transition is moved up by 1.46 eV, which makes the least direct gap 2.24 eV, as in HSE06. That is also its band gap.", "The transition across r²SCAN+U's least direct gap is forbidden or nearly so: its Kane energy 2|p|²/m is under 0.01 eV. The first transition at that point whose mean Kane energy is 1 eV or more lies 2.57 eV higher.", "Direct absorption that is under 1 per μm, but can still matter in a thick piece, begins at the least direct gap of 2.24 eV.", "Some polarisation reaches 1 per μm at 2.85 eV, and at 3.19 eV all of them do, a spread of 0.34 eV. By axis, it is first reached at 2.85 eV across c and 3.19 eV along c.", "Up to 9 eV, the mean ε₂, smoothed by 0.1 eV, has 5 peaks, of which the lowest in energy and the most prominent are 3.6 at 3.0 eV, 9.3 at 3.6 eV, 4.3 at 5.3 eV and 4.0 at 7.5 eV.", "The mean index rises by 0.2643 from 656 to 486 nm, for an Abbe number of 5.7, which doesn't count, since the crystal absorbs at or near those wavelengths.", "Sunlight (AM1.5G) offers 9.9 mA/cm² above the band gap of 2.24 eV, of which a film 500 nm thick on a mirror, with no reflection at its front, absorbs 3.1. With only the radiative loss of a perfect absorber with that gap, a film's efficiency would be 5.5%. That is as uncertain as the absorption near the edge.", "The shift exceeds the gap that it corrects, so the strength of the absorption near the edge is uncertain. Where that absorption is strong, the index is uncertain too, even at long wavelengths. In a magnet one shift for all transitions is crude, and those within an ion's own shell, which colour many such crystals, are missing. If p, d or f levels of Np form a band edge, spin–orbit coupling mixes them, which can brighten a weak or forbidden transition, though not one that parity forbids, and can shrink the spread between polarisations. r²SCAN+U misplaces the f levels of Np, so the transitions from or to them are unreliable.", "The order of its spins splits polarisations that the given structure makes alike, so the spread of the onsets is unsure, and the birefringence may owe something to that order."]}, "run_times": {"this_property": ["HSE06 single point (20 atoms, 32 k-points, spin-polarised): 3.4 min on 16 vCPUs (Intel Xeon).", "r²SCAN+U single point with independent-particle optics, 2 runs (20 atoms, 128 k-points, spin-polarised): 48 s (1 k-point for the optics, 61 empty bands) and 14 min (96 empty bands, k·p interpolation between the k-points) on 16 vCPUs.", "Together these used 5.0 vCPU-hours."]}}